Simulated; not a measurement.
{"formula": "Sr5V3O12F", "space_group": "P6_3/m", "property": "point defect", "of": {"defect": "interstitial H"}, "method": {"name": "HSE06 supercell at one k-point, with the atoms held where r²SCAN left them after a search in PBEsol, and corrected for its size", "program": "VASP 6.6.1, with our DFT code for the band gap and the permittivities, and pydefect 0.10.1 for the correction"}, "notes": ["Charges from +1 to −1 were calculated, in a supercell of 84 atoms whose images lie 10.0 Å apart. There, at one mean-value k-point, away from Γ, VASP relaxed eleven defect structures with PBEsol, and then, with r²SCAN, the best at each charge that the defect held. A relaxation stops, often at its first step in the second functional, once it is predicted to gain under 4 meV more in the first or 8 meV in the second, and that gain is counted. One that runs out of steps may have up to 50 meV left. The size correction (after Kumagai and Oba) uses a static permittivity of 8.3 to 10.6 by axis.", "Only its likeliest places were calculated, so a lower one may have been missed. Only the nearest neighbours are listed, so longer bonds may be left out.", "In such a compound of V, HSE06's gap may be too wide as well as too narrow, and the levels' depths err with it.", "The remaining notes are on the crystal's structure and ground state.", "In our tests on thirteen oxides of pentavalent V, the gap in r²SCAN was from 13% narrower than the measured one to 30% wider, and more often wider."], "structure": {"cell": {"a": 10.008, "c": 7.43}, "sites": [["Sr", "4f", "1/3", "2/3", 0.0011], ["Sr", "6h", 0.0097, 0.2494, 0.25], ["V", "6h", 0.3991, 0.3678, 0.25], ["O", "6h", 0.1656, 0.6825, 0.25], ["O", "6h", 0.5297, 0.1268, 0.25], ["O", "12i", 0.0918, 0.3411, 0.5675], ["F", "2a", 0, 0, 0.25]], "relaxed_in": "r²SCAN", "starting_structure": "a calculated one from the Materials Project"}, "values": {"host_band_gap_eV": 5.66, "stable_charges": [1, 0, -1], "transition_levels": [{"charges": "+1/0", "above_valence_band_eV": 3.71, "below_conduction_band_eV": 1.96}, {"charges": "0/-1", "above_valence_band_eV": 4.92, "below_conduction_band_eV": 0.74}]}, "ground_state": {"method": "r²SCAN", "program": "our DFT code", "energy_above_hull_meV_per_atom": 0, "magnetic_order": "none"}, "notes_on_the_results": {"notes": ["VASP then ran HSE06 on three of the defect's structures and on the perfect cell, with the atoms held. Those are the states that were stable in r²SCAN or might become so, and the hybrid hasn't tested any other charge. The valence-band top is the perfect cell's highest level, moved by r²SCAN's step from its k-point to the true top, and the gap of 5.7 eV is HSE06's by our DFT code.", "As the Fermi level rises through the gap, the defect's charge goes from +1 to 0, then −1. (+1/0) lies 3.71 eV above the valence-band top and 1.96 eV below the conduction-band bottom. (0/−1) lies 4.92 eV above the valence-band top and 0.74 eV below the conduction-band bottom.", "Counting from the valence-band top, the study from r²SCAN's energies, in the same gap, has (+1/0) at 4.08 eV; (0/−1) at 4.15 eV.", "At a charge of +1, it has 1 O at 1.04 Å. At a charge of 0, with one unpaired electron and 90% of the atoms' spin on one V, it has 1 O at 1.01 Å. At a charge of −1, it has 2 F at 2.68 to 2.73 Å, 6 Sr at 2.75 to 3.16 Å and 6 O at 2.99 to 3.35 Å, and 2 F atoms have moved 0.8 to 0.9 Å away from it."], "on_the_method": {"known_error": "This sort of defect wasn't checked systematically, but donors' levels deeper than 0.1 eV were 0.3 eV from measured ones on average, and anion vacancies' 0.5 eV."}}, "run_times": {"this_property": ["Our DFT code, r²SCAN single point (42 atoms, 3×3×3 k-mesh): 19 s on 4 vCPUs (AMD EPYC).", "Our DFT code, HSE06 single point with band energies (42 atoms, 12 k-points, bands at 6 k-points): 4.7 min on 16 vCPUs (AMD EPYC).", "Our DFT code, r²SCAN single point with band energies (42 atoms, 36 k-points, bands at 4 k-points): 13 s on 16 vCPUs (AMD EPYC).", "Our DFT code, r²SCAN DFPT Γ-point phonons, permittivity and Born charges with their ground state (42 atoms, 3×3×3 k-mesh, further k-points of its own for the field's response): 3.0 min on 16 vCPUs (AMD EPYC).", "pydefect, finite-size charge corrections, 13 runs: 2 to 3 s each on 4 vCPUs (AMD EPYC), summing to 33 s.", "Its runs, timed or not, include those on the perfect crystal, and the semilocal search for the defect's structures."]}}